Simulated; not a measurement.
{"formula": "Bi2ZnF12", "space_group": "P-1", "property": "band gap", "method": {"name": "HSE06, without phonons or spin–orbit coupling, but for the values that name the coupling", "program": "dft", "known_error": "In our tests on ten ionic halides to which it gave 4 to 6 eV, HSE06 was 1.1 to 2.6 eV narrower than the measured band gap."}, "notes": ["The change that spin–orbit coupling makes to the gap is from HSE06 made self-consistent with it.", "Coordinates of k are in the reciprocal axes of the conventional cell."], "values": {"band_gap_eV": 4.3, "gap_type": "indirect, but nearly direct", "valence_top_at": "zone-boundary point k = (0.5, 0, 0)", "conduction_bottom_at": "Γ", "least_direct_gap_eV": 4.33, "least_direct_gap_at": "Γ", "band_gap_with_spin_orbit_eV": 4.33, "least_direct_gap_with_spin_orbit_eV": 4.35}, "structure": {"cell": {"a": 4.99, "b": 5.457, "c": 8.587, "alpha": 74.2, "beta": 89.67, "gamma": 63.41}, "sites": [["Bi", "2i", 0.2636, 0.518, 0.7262], ["Zn", "1a", 0, 0, 0], ["F", "2i", 0.0074, 0.2577, 0.127], ["F", "2i", 0.0521, 0.2469, 0.4632], ["F", "2i", 0.0594, 0.2593, 0.8004], ["F", "2i", 0.4497, 0.7513, 0.0583], ["F", "2i", 0.4444, 0.7496, 0.38], ["F", "2i", 0.4662, 0.7589, 0.7134]], "relaxed_in": "r²SCAN+rVV10", "starting_structure": "a guess, made by putting other elements into another crystal's structure, and relaxing or resizing it with learned potentials"}, "ground_state": {"method": "r²SCAN+rVV10", "program": "dft", "energy_above_hull_meV_per_atom": 0, "band_gap_eV": 2.75, "band_gap_with_spin_orbit_eV": 2.78, "magnetic_order": "none"}, "run_times": {"this_property": ["HSE06 single point with band energies, 2 runs (15 atoms): 13 s (18 k-points, bands at 2 k-points) and 30 s (60 k-points, bands at 6 k-points) on 16 vCPUs (AMD EPYC).", "HSE06+SOC single point with band energies (15 atoms, 18 k-points, bands at 2 k-points): 85 s on 16 vCPUs (AMD EPYC).", "Together these used 34 vCPU-minutes."]}}